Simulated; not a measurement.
{"formula": "AlSb", "space_group": "F-43m", "property": "point defect", "of": {"defect": "Sb on Al's site"}, "method": {"name": "DD-RSH-CAM supercell at one k-point, with the atoms relaxed from where r²SCAN+rVV10 left them after a search in PBEsol, and corrected for its size, with r²SCAN+rVV10's changes of energy in a larger supercell of 128 atoms", "program": "Our DFT code for the hybrid's energies, with VASP 6.6.1 for the search and the defect's orbitals, our DFT code for the band gap and the permittivities, and pydefect 0.10.1 for the correction", "known_error": "This sort of defect wasn't checked systematically, but donors' levels deeper than 0.1 eV were 0.4 eV from measured ones on average, and anion vacancies' 0.2 eV; those tests had no larger supercell and no relaxation in the hybrid. Those checks against measurement, and any on this hybrid's levels in the notes, took its energies from VASP, and weren't repeated with our DFT code's, which are used here."}, "notes": ["Charges from +2 to −4 were calculated, in a supercell of 54 atoms whose images lie 13.1 Å apart. There, at one mean-value k-point, away from Γ, VASP relaxed 24 defect structures with PBEsol, and then, with r²SCAN+rVV10, the best at each charge that the defect held. A relaxation stops, often at its first step in the second functional, once it is predicted to gain under 4 meV more in the first or 8 meV in the second, and that gain is counted. One that runs out of steps may have up to 50 meV left. The size correction (after Kumagai and Oba) uses a static permittivity of 11.4.", "Only the nearest neighbours are listed, so longer bonds may be left out.", "The remaining notes are on the crystal's structure and ground state.", "The gap in r²SCAN+rVV10 is typically 20 to 30% too narrow, by our tests.", "With spin–orbit coupling a gap in r²SCAN+rVV10 is usually too narrow, so it needn't be nearer the real one than the gap without."], "caution": "Some of these results are doubtful; see the notes after them.", "values": {"host_band_gap_eV": 1.8, "stable_charges": [2, 1, 0, -1], "transition_levels": [{"charges": "+2/+1", "above_valence_band_eV": 0.58, "below_conduction_band_eV": 1.22}, {"charges": "+1/0", "above_valence_band_eV": 0.99, "below_conduction_band_eV": 0.81}, {"charges": "0/-1", "above_valence_band_eV": 1.74, "below_conduction_band_eV": 0.07}], "capture_of_a_carrier": {"charge_before": 0, "captures": "hole", "zero_phonon_line_eV": 0.99, "relaxation_energy_eV": 0.15, "mean_phonon_energy_meV": 29, "huang_rhys_factor": null, "classical_barrier_to_nonradiative_capture_eV": null, "emission_peak_if_radiative_eV": 0.85, "emission_width_at_300_K_eV": 0.21}}, "structure": {"cell": {"a": 6.158}, "sites": [["Al", "4a", 0, 0, 0], ["Sb", "4c", 0.25, 0.25, 0.25]], "relaxed_in": "r²SCAN+rVV10", "starting_structure": "a measured one from the Crystallography Open Database"}, "ground_state": {"method": "r²SCAN+rVV10", "program": "our DFT code", "energy_above_hull_meV_per_atom": 0, "magnetic_order": "none"}, "notes_on_the_results": {"notes": ["VASP then relaxed the perfect cell and seven of the defect's structures in DD-RSH-CAM, on the same lattice but without dispersion forces. The perfect cell's atoms hardly moved. The valence-band top is the perfect cell's highest level, moved by r²SCAN's step from its k-point to the true top, and the gap of 1.8 eV is DD-RSH-CAM's by our DFT code. These values leave out spin–orbit coupling, which narrows the ground state's gap by 0.21 eV. DD-RSH-CAM's share of exact exchange falls from 100% at short range to 10% at long range, which is the inverse of the crystal's electronic permittivity, and is half way between at 0.4 Å. Our DFT code then relaxed each of VASP's DD-RSH-CAM supercells further, with its own PAW files, starting from VASP's spins, and sought no other spin. The hybrid's structures, energies and forces, the potentials for its size corrections and the perfect cell's moves, gain and levels are all our DFT code's. VASP's runs give only the shapes and heights of the defect's orbitals, which decide whether a state counts, and the atoms' shares of the spin.", "With r²SCAN+rVV10, VASP also relaxed the states that are stable or nearly so in a larger supercell, of 128 atoms whose images lie 17.4 Å apart, and corrected them likewise. That changed their energies by −0.01 eV at +2, 0.00 eV at +1, +0.02 eV at 0, +0.06 eV at −1, +0.04 eV at −2 and +0.17 eV at −3. DD-RSH-CAM wasn't run in that cell, and its energies at those charges are given the same changes.", "As the Fermi level rises through the gap, the defect's charge goes from +2 to +1, then 0, then −1. (+2/+1) lies 0.58 eV above the valence-band top and 1.22 eV below the conduction-band bottom. (+1/0) lies 0.99 eV above the valence-band top and 0.81 eV below the conduction-band bottom. (0/−1) lies 1.74 eV above the valence-band top and 0.07 eV below the conduction-band bottom.", "Counting from the valence-band top, the study from r²SCAN+rVV10's energies, in HSE06's gap of 1.8 eV, has (+2/+1) at 0.44 eV; (+1/0) at 0.90 eV; (0/−1) at 1.65 eV. That puts (+2/+1) 1.32 eV, (+1/0) 0.86 eV and (0/−1) 0.11 eV below HSE06's conduction-band bottom.", "At a charge of +2, it has 4 Sb at 2.84 Å, where Al had 4 Sb at 2.67 Å. At a charge of +1, with one unpaired electron and 87% of the atoms' spin on five Sb, it has 4 Sb at 2.86 to 2.89 Å, where Al had 4 Sb at 2.67 Å. At a charge of 0, it has 4 Sb at 2.87 to 2.93 Å, where Al had 4 Sb at 2.67 Å. At a charge of −1, with one unpaired electron and 51% of the atoms' spin on one Sb, it has 3 Sb at 2.84 to 2.87 Å and 2 Al at 3.43 Å, where Al had 4 Sb at 2.67 Å, and lies 1.3 Å off the site.", "At a charge of −2 it can rearrange, but the best such structure that was found misses being stable by 0.09 eV where it comes nearest: it has 1 Al at 2.85 Å and 4 Sb at 2.88 to 3.38 Å, where Al had 4 Sb at 2.67 Å, and lies 1.2 Å off the site, and one Sb atom has moved 1.1 Å away from the defect's site.", "At a charge of 0 the defect can capture a hole from the valence-band top, which frees 0.99 eV. The atoms then move, and give 0.15 eV to phonons, so the emission peaks at 0.85 eV. Of that relaxation, 0.02 eV is the correction for the cell's size, mostly for the ions' polarisation beyond it. The motion and its forces are only those within the cell. By the forces that set off that motion, the phonons' mean energy is 29 meV. That makes the band 0.15 eV wide at half its height in the cold, and 0.21 eV at 300 K. The classical barrier to capture and the Huang–Rhys factor are too sensitive to the small forces that were left on the initial structure to be given. Any error in DD-RSH-CAM's gap passes into these energies. Stiff modes rule the phonons' mean energy, and far softer ones may rule the atoms' motion, so a Huang–Rhys factor made from that energy couldn't be trusted. This hybrid's light wasn't checked against measurement.", "The level (0/−1) lies so near the conduction-band bottom that the charge −1 may not be stable."]}, "run_times": {"this_property": ["Our DFT code, r²SCAN DFPT permittivity and Born charges with their ground state (2 atoms, 6×6×6 k-mesh, 11×11×11 k-mesh for the density and further k-points of its own for the field's response): 15 s on 4 vCPUs (AMD EPYC).", "Our DFT code, RPA@r²SCAN dielectric matrix at one q-point with its ground state (2 atoms, 2×2×2 k-mesh, 524 empty bands, 150 eV screening cutoff): 3 s on 4 vCPUs (AMD EPYC).", "Our DFT code, DD-RSH-CAM single point (2 atoms, 6×6×6 k-mesh): 6 s on 16 vCPUs (AMD EPYC).", "Our DFT code, DD-RSH-CAM's screened stand-in single point with band energies (2 atoms, 6×6×6 k-mesh, bands at 3 k-points): 12 s on 16 vCPUs (AMD EPYC).", "Our DFT code, r²SCAN single point, 2 runs (2 atoms): 2 s (6×6×6 k-mesh) and 2 s (9×9×9 k-mesh) on 4 vCPUs (AMD EPYC).", "Our DFT code, r²SCAN single point with band energies, 3 runs (2 atoms): from 2 s (6×6×6 k-mesh, bands at 46 k-points) to 3 s (6×6×6 k-mesh, bands at 19 k-points) on 4 vCPUs (AMD EPYC), summing to 7 s.", "Our DFT code, HSE06 single point with band energies (2 atoms, 6×6×6 k-mesh, bands at 3 k-points): 6 s on 16 vCPUs (AMD EPYC).", "Our DFT code, r²SCAN DFPT Γ-point phonons, permittivity and Born charges with their ground state (2 atoms, 6×6×6 k-mesh, 11×11×11 k-mesh for the density and further k-points of its own for the field's response): 11 s on 4 vCPUs (AMD EPYC).", "pydefect, finite-size charge corrections, 45 runs: 1 to 3 s each on 4 vCPUs, summing to 98 s.", "Our DFT code, DD-RSH-CAM single point of a supercell, 2 runs (54 atoms, 1 k-point): 1.9 min and 7.7 min (spin-polarised) on 4 vCPUs (Intel Xeon).", "Our DFT code, DD-RSH-CAM further relaxation of a supercell's atoms, 8 runs (54 atoms, 1 k-point): from 3.8 min (1 step) to 31 min (spin-polarised, 3 steps) on 4 vCPUs (Intel Xeon), summing to 2.0 h.", "Its runs, timed or not, include those on the perfect crystal, and the semilocal search for the defect's structures."]}}